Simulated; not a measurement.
{"formula": "BaSnF6", "space_group": "R-3", "property": "point defect", "of": {"defect": "K on Ba's site"}, "method": {"name": "HSE06 supercell at one k-point, with the atoms held where r²SCAN left them after a search in PBEsol, and corrected for its size", "program": "VASP 6.6.1, with our DFT code for the band gap and the permittivities, and pydefect 0.10.1 for the correction", "known_error": "Only two deep acceptors' levels were checked, which were 0.06 and 0.13 eV deeper than measured; it binds localised holes less deeply than our study in r²SCAN, by up to 2 eV in the widest gaps."}, "notes": ["Charges from +1 to −1 were calculated, in a supercell of 64 atoms whose images lie 9.9 Å apart. There, at one mean-value k-point, away from Γ, VASP relaxed ten defect structures with PBEsol, and then, with r²SCAN, the best at each charge that the defect held. A relaxation stops, often at its first step in the second functional, once it is predicted to gain under 4 meV more in the first or 8 meV in the second, and that gain is counted. One that runs out of steps may have up to 50 meV left. The size correction (after Kumagai and Oba) uses a static permittivity of 8.5 to 8.6 by axis.", "Only the nearest neighbours are listed, so longer bonds may be left out.", "The remaining notes are on the crystal's structure and ground state.", "The gap of a halide in r²SCAN is typically 25 to 35% too narrow, by our tests."], "caution": "Some of these results are doubtful; see the notes after them.", "values": {"host_band_gap_eV": 7.85, "stable_charges": [0, -1], "further_charges_may_be_stable": true, "transition_levels": [{"charges": "0/-1", "above_valence_band_eV": 0.83, "below_conduction_band_eV": 7.02}]}, "structure": {"cell": {"a": 7.407, "c": 7.383}, "sites": [["Ba", "3a", 0, 0, 0], ["Sn", "3b", 0, 0, 0.5], ["F", "18f", 0.0669, 0.2346, 0.6657]], "relaxed_in": "r²SCAN", "starting_structure": "a calculated one from the Materials Project"}, "ground_state": {"method": "r²SCAN", "program": "our DFT code", "energy_above_hull_meV_per_atom": 0, "magnetic_order": "none"}, "notes_on_the_results": {"notes": ["VASP then ran HSE06 on two of the defect's structures and on the perfect cell, with the atoms held. Those are the states that were stable in r²SCAN or might become so, and the hybrid hasn't tested any other charge. The valence-band top is the perfect cell's highest level, moved by r²SCAN's step from its k-point to the true top, and the gap of 7.8 eV is HSE06's by our DFT code. These values leave out spin–orbit coupling, which hardly changes the ground state's gap.", "As the Fermi level rises through the gap, the defect's charge goes from 0 to −1. (0/−1) lies 0.83 eV above the valence-band top and 7.02 eV below the conduction-band bottom. No positive state was found to be stable in the gap (but no starting structure put a second hole into the first one's distortion).", "Counting from the valence-band top, the study from r²SCAN's energies, in the same gap, has (0/−1) at 2.26 eV. That study's energy at a charge of 0 isn't plain r²SCAN's, whose self-interaction tends to spread a carrier. The trapped hole's energy is taken from its orbital, as calculated in the same structure without that carrier.", "At a charge of −1, it has 12 F at 2.84 to 3.03 Å, where Ba had 12 F at 2.80 to 2.92 Å. At a charge of 0, with one unpaired electron and 95% of the atoms' spin on two F, it has 12 F at 2.79 to 3.18 Å, where Ba had 12 F at 2.80 to 2.92 Å.", "With self-interaction taken out, the study in r²SCAN traps a hole 2.26 eV from the valence-band top, at a charge of 0. Methods can differ by half an eV or more on such a carrier, even on one structure.", "HSE06 often makes so wide a gap too narrow, by a few tenths of an eV or, in the widest, by over 2 eV, so levels may lie further from one edge or both than is given, and one just inside the true gap may be missed."]}, "run_times": {"this_property": ["Our DFT code, r²SCAN single point (8 atoms, 81 k-points): 6 s on 4 vCPUs (AMD EPYC).", "Our DFT code, HSE06 single point (8 atoms, 54 k-points): 15 s on 16 vCPUs (AMD EPYC).", "Our DFT code, r²SCAN single point with band energies (8 atoms, 160 k-points, bands at 4 k-points): 7 s on 4 vCPUs (AMD EPYC).", "Our DFT code, r²SCAN DFPT Γ-point phonons, permittivity and Born charges with their ground state (8 atoms, 81 k-points, further k-points of its own for the field's response): 13 s on 16 vCPUs (AMD EPYC).", "pydefect, finite-size charge corrections, 17 runs: 2 to 4 s each on 4 vCPUs, summing to 44 s.", "Its runs, timed or not, include those on the perfect crystal, and the semilocal search for the defect's structures."]}}